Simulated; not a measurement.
{"capacitor": "A film of tetragonal (P4mm) BaTiO₃ (001), 17 cation planes thick, ending in TiO₂, at the polar bulk's lattice, on SrO-ended SrRuO₃(001) and under Au(001)", "model": "It's a periodic stack at 0 K, which starts as one domain with abrupt, coherent interfaces, though the search may move their outermost anions. The two electrodes' slabs touch across the cell's boundary, which shorts the capacitor. The cell's area is 15.7 Å², each plane has 1 of the film's cations, and the electrodes are strained onto it. All but three planes at each face of the film move sideways as one, so in its middle the octahedra can't tilt, nor the film polarise in its plane. Each electrode is centred on the fourfold axis of a simple perovskite's cell, and the stack is held to whatever symmetry it has.", "method": "Plane-wave PAW DFT in VASP 6.6.1 at 520 eV, with 6 irreducible k-points, Gaussian smearing of 0.15 eV and no spin. For each face the learned potential PET-MAD proposed structures, from the registries that keep a simple perovskite's fourfold axis, at one orientation of the electrode. Where it found several low ones, they were ranked by three DFT steps each, in a film of 9 cation planes whose middle was held as in the bulk. PET-MAD alone chose the two electrodes' registry on each other. The whole stack's atoms and its third cell vector were then relaxed in r²SCAN+rVV10, with PET-MAD proposing the steps. Every other method is a single point on that structure. A barrier is the distance from the Fermi level to the film's band edge, extrapolated to its outermost cations along the straight line of the electrostatic potential at its middle's atoms, whose slope is the field. In a polar (001) fluorite that line is fitted with a tail from each face, which falls to 31% a plane, so its field is the one that the middle would have without the faces' distortions. r²SCAN+rVV10's edges are those of a crystal that repeats the film's middle, on a Γ-centred mesh and without spin–orbit coupling. Each other method's edges are those, moved by its difference from r²SCAN+rVV10 in the bulk. r²SCAN+rVV10, PBEsol, LDA and RPBE, whose gaps are too small, are each self-consistent in the whole stack, as is TASK, whose gap is wider. The values with HSE06's edges keep r²SCAN+rVV10's potential and Fermi level in the stack. The polarisation is the Berry phase of the crystal that repeats the middle, and the displacement field adds the electrons' response to the film's field, by PBEsol's optical permittivity. A layer's offset is null where it lacks a fifth or more of the bulk's anions. A contact is a pair within 1.2 times the sum of its covalent radii, and isn't a bond where anions lie between two metals.", "known_errors": "These ideal interfaces miss our marks against measured ones, which are rough, oxidised and full of defects. Our 52 barriers with HSE06's edges are a mean of 0.6 eV (28%) off, counting three that we couldn't calculate as wholly wrong, and their changes between electrodes 0.47 eV (94%), with 71% of signs right. In GaN the Fermi level always came out too near the valence band, by up to 1.2 eV. In our own tests, HSE06 in the whole stack differed from its edges alone by a mean of 0.15 eV, and by up to 0.7 (25%). An electrode twice as thick moved two stacks' barriers by up to 0.07 eV (3%), and Quantum ESPRESSO matched VASP's PBEsol barriers to a mean of 0.01 eV (under 1%). The barriers' changes on switching also miss our mark. Eight are a mean of 0.7 eV (130%) from measured ones, which is worse than guessing no change. SrRuO₃'s screening length on BaTiO₃ is 2.1 and 3.4 times two measured ones. An electrode twice as thick moved two stacks' changes by 0.05 eV (14 and 10%). Faces of nearly the same energy can have very different barriers, and the search can miss a lower one. Between HfO₂, Hf₀.₅Zr₀.₅O₂ and ZrO₂ on one electrode, beyond the usual shift between those films, 30% of the barriers differed by over 0.25 eV (14% of their mean), and the worst by 2.5 eV, which can reverse the change on switching. So such a difference may come from the face that was found, and not from the film or electrode.", "numerical_checks": {"polarised_upwards": "The relaxation took 21 DFT points, and left a largest force of 0.021 eV/Å. A single point with spin ended with moments of up to 1.50 µB, on Ru, and an energy 0.960 eV a cell lower. A finer k-mesh moves PBEsol's barriers by up to 0.095 eV (5.2% of its gap), and the voltage across the film from 0.094 to 0.155 V (by 65%). Spin moves r²SCAN+rVV10's barriers by up to 0.043 eV (1.9% of its gap), and the voltage across the film from 0.012 to 0.036 V.", "polarised_downwards": "The relaxation took 20 DFT points, and left a largest force of 0.032 eV/Å. A single point with spin ended with moments of up to 1.51 µB, on Ru, and an energy 0.974 eV a cell lower. A finer k-mesh moves PBEsol's barriers by up to 0.100 eV (5.5% of its gap), and the voltage across the film from 0.090 to 0.156 V (by 73%). Spin moves r²SCAN+rVV10's barriers by up to 0.049 eV (2.2% of its gap), and the voltage across the film from 0.009 to 0.037 V."}, "doubts": ["Some of these results are doubtful; see the notes after them."], "the_film's_bulk": {"lattice": "stress-free", "atoms_in_its_cell": 5, "that_cell's_r²SCAN+rVV10_edges_A": [3.965, 3.965, 4.061], "angles_deg": [90.0, 90.0, 90.0], "gaps_eV": {"r²SCAN+rVV10": 2.23, "PBEsol": 1.83, "LDA": 1.78, "RPBE": 1.91, "TASK": 2.62, "HSE06": 3.33}, "the_polar_phase's_r²SCAN+rVV10_polarisation_across_the_film_uC_per_cm2": 34.4, "its_PBEsol_optical_permittivity": 5.65}, "the_bottom_electrode": {"crystal": "cubic perovskite SrRuO₃", "face": "SrO-ended SrRuO₃(001)", "r²SCAN+rVV10_bulk_a_b_c_A": [3.919, 3.919, 3.919], "principal_strains_to_fit_the_film_percent": [1.2, 1.2], "atomic_planes": 7, "atoms_in_its_first_plane": {"Sr": 1, "O": 1}}, "the_top_electrode": {"crystal": "fcc Au", "face": "Au(001)", "r²SCAN+rVV10_bulk_a_b_c_A": [4.112, 4.112, 4.112], "principal_strains_to_fit_the_film_percent": [-3.6, -3.6], "atomic_planes": 5, "atoms_in_its_first_plane": {"Au": 2}}, "polarised_upwards": {"outcome": "Its polarisation reversed.", "between_the_outermost_cation_planes_A": 32.36, "barriers_at_the_bottom_and_top_eV": {"HSE06's edges on r²SCAN+rVV10's line-up": {"for_electrons": [0.55, 0.56], "for_holes": [2.78, 2.77]}, "r²SCAN+rVV10": {"for_electrons": [0.16, 0.17], "for_holes": [2.07, 2.05]}, "PBEsol": {"for_electrons": [0.0, 0.09], "for_holes": [1.83, 1.73]}, "LDA": {"for_electrons": [-0.02, 0.04], "for_holes": [1.8, 1.73]}, "RPBE": {"for_electrons": [0.04, 0.11], "for_holes": [1.87, 1.8]}, "TASK": {"for_electrons": [0.27, 0.31], "for_holes": [2.35, 2.32]}, "PBEsol_on_a_finer_k-mesh": {"for_electrons": [0.03, 0.19], "for_holes": [1.79, 1.64]}, "r²SCAN+rVV10_with_spin": {"for_electrons": [0.12, 0.15], "for_holes": [2.11, 2.07]}}, "upward_field_in_the_film_MV_per_cm": {"r²SCAN+rVV10": 0.0, "PBEsol": 0.3, "LDA": 0.2, "RPBE": 0.2, "TASK": 0.1}, "r²SCAN+rVV10_in_the_middle": {"upward_polarisation_of_its_structure_at_no_field_uC_per_cm2": -33.4, "upward_displacement_field_uC_per_cm2": -33.3, "strain_across_the_film_percent": -0.2}, "r²SCAN+rVV10_cation_planes_from_the_bottom": {"height_A": [0.0, 2.06, 4.02, 6.12, 8.08, 10.17, 12.13, 14.23, 16.19, 18.28, 20.24, 22.33, 24.29, 26.39, 28.34, 30.47, 32.36], "cations'_offset_above_their_layer's_anions_A": [-0.1, -0.13, -0.14, -0.12, -0.14, -0.12, -0.14, -0.12, -0.14, -0.12, -0.14, -0.12, -0.14, -0.11, -0.15, -0.08, -0.13], "that_offset_in_the_bulk_A": [0.14, 0.13, 0.14, 0.13, 0.14, 0.13, 0.14, 0.13, 0.14, 0.13, 0.14, 0.13, 0.14, 0.13, 0.14, 0.13, 0.14], "states_at_the_Fermi_level_per_eV_and_cation": [0.08, 0.0012, 0.006, 3.7e-05, 0.00053, 3.2e-06, 7.8e-05, 7.2e-07, 3.9e-05, 6.4e-07, 5.7e-05, 2.1e-06, 0.00032, 4.8e-05, 0.0046, 0.0024, 0.051], "cations'_mean_Bader_charge_e": [2.29, 1.56, 2.3, 1.56, 2.3, 1.56, 2.3, 1.56, 2.3, 1.56, 2.3, 1.56, 2.3, 1.56, 2.3, 1.57, 2.24]}, "r²SCAN+rVV10_interfaces": {"bottom": {"outermost_cations_to_the_electrode's_first_plane_A": 1.87, "that_plane's_buckling_A": 0.13, "outermost_non-metals'_heights_beyond_those_cations_A": {"O": [-0.1, -0.1]}, "contacts_from_the_film_to_the_electrode": [{"pair": "Ti–O", "per_nm2": 6.4, "shortest_and_mean_A": [1.81, 1.81]}, {"pair": "O–Sr", "per_nm2": 25.4, "shortest_and_mean_A": [2.84, 2.84]}, {"pair": "Ti–Sr", "per_nm2": 25.4, "shortest_and_mean_A": [3.41, 3.41]}, {"pair": "Ba–Sr", "per_nm2": 6.4, "shortest_and_mean_A": [3.99, 3.99]}], "Bader_charge_of_the_electrode's_nearer_half_e_per_nm2": 0.55, "outermost_non-metals'_mean_Bader_charges_e": {"O": -1.32}, "search": "Of 2 structures relaxed on PET-MAD, no other was distinct and low enough to try in DFT."}, "top": {"outermost_cations_to_the_electrode's_first_plane_A": 2.53, "that_plane's_buckling_A": 0.0, "outermost_non-metals'_heights_beyond_those_cations_A": {"O": [0.13, 0.13]}, "contacts_from_the_film_to_the_electrode": [{"pair": "O–Au", "per_nm2": 12.7, "shortest_and_mean_A": [2.4, 2.4]}, {"pair": "Ti–Au", "per_nm2": 25.4, "shortest_and_mean_A": [3.21, 3.21]}], "Bader_charge_of_the_electrode's_nearer_half_e_per_nm2": 0.69, "outermost_non-metals'_mean_Bader_charges_e": {"O": -1.2}, "search": "PET-MAD relaxed 4 structures, and DFT tried 2. In J/m² over the chosen one, as the mean of both polarities, they had 0.00, 0.26 in r²SCAN+rVV10, roughly, and 0.00, 0.20 on PET-MAD."}}, "r²SCAN+rVV10_structure": {"formula": "Ti9O36Ba8Au10Sr4Ru3", "cell_A": [[3.965, 0.0, 0.0], [0.0, 3.965, 0.0], [0.0, 0.0, 59.781]], "atoms_x_y_z_A": "O 1.98 1.98 -13.51; Sr 0.00 0.00 -13.35; Ru 1.98 1.98 -11.60; O 0.00 1.98 -11.56; O 1.98 0.00 -11.56; Sr 0.00 0.00 -9.61; O 1.98 1.98 -9.61; Ru 1.98 1.98 -7.70; O 0.00 1.98 -7.68; O 1.98 0.00 -7.68; Sr 0.00 0.00 -5.79; O 1.98 1.98 -5.76; Ru 1.98 1.98 -3.82; O 0.00 1.98 -3.75; O 1.98 0.00 -3.75; Sr 0.00 0.00 -1.94; O 1.98 1.98 -1.81; Ti 1.98 1.98 0.00; O 1.98 0.00 0.10; O 0.00 1.98 0.10; Ba 0.00 0.00 2.06; O 1.98 1.98 2.18; Ti 1.98 1.98 4.02; O 1.98 0.00 4.16; O 0.00 1.98 4.16; Ba 0.00 0.00 6.12; O 1.98 1.98 6.24; Ti 1.98 1.98 8.08; O 1.98 0.00 8.21; O 0.00 1.98 8.21; Ba 0.00 0.00 10.17; O 1.98 1.98 10.29; Ti 1.98 1.98 12.13; O 1.98 0.00 12.27; O 0.00 1.98 12.27; Ba 0.00 0.00 14.23; O 1.98 1.98 14.35; Ti 1.98 1.98 16.19; O 1.98 0.00 16.32; O 0.00 1.98 16.32; Ba 0.00 0.00 18.28; O 1.98 1.98 18.40; Ti 1.98 1.98 20.24; O 1.98 0.00 20.38; O 0.00 1.98 20.38; Ba 0.00 0.00 22.33; O 1.98 1.98 22.45; Ti 1.98 1.98 24.29; O 1.98 0.00 24.43; O 0.00 1.98 24.43; Ba 0.00 0.00 26.39; O 1.98 1.98 26.50; Ti 1.98 1.98 28.34; O 1.98 0.00 28.48; O 0.00 1.98 28.48; Ba 0.00 0.00 30.47; O 1.98 1.98 30.55; Ti 1.98 1.98 32.36; O 1.98 0.00 32.49; O 0.00 1.98 32.49; Au 1.98 0.00 34.89; Au 0.00 1.98 34.89; Au 1.98 1.98 37.02; Au 0.00 0.00 37.05; Au 1.98 0.00 39.22; Au 0.00 1.98 39.22; Au 1.98 1.98 41.38; Au 0.00 0.00 41.42; Au 1.98 0.00 43.60; Au 0.00 1.98 43.60"}}, "polarised_downwards": {"outcome": "It stays polar, with 97% of the bulk's polarisation across its middle.", "between_the_outermost_cation_planes_A": 32.36, "barriers_at_the_bottom_and_top_eV": {"HSE06's edges on r²SCAN+rVV10's line-up": {"for_electrons": [0.55, 0.56], "for_holes": [2.78, 2.77]}, "r²SCAN+rVV10": {"for_electrons": [0.16, 0.17], "for_holes": [2.07, 2.06]}, "PBEsol": {"for_electrons": [0.0, 0.09], "for_holes": [1.83, 1.74]}, "LDA": {"for_electrons": [-0.02, 0.04], "for_holes": [1.8, 1.74]}, "RPBE": {"for_electrons": [0.04, 0.11], "for_holes": [1.87, 1.8]}, "TASK": {"for_electrons": [0.27, 0.29], "for_holes": [2.36, 2.33]}, "PBEsol_on_a_finer_k-mesh": {"for_electrons": [0.03, 0.19], "for_holes": [1.8, 1.64]}, "r²SCAN+rVV10_with_spin": {"for_electrons": [0.11, 0.15], "for_holes": [2.12, 2.08]}}, "upward_field_in_the_film_MV_per_cm": {"r²SCAN+rVV10": 0.0, "PBEsol": 0.3, "LDA": 0.2, "RPBE": 0.2, "TASK": 0.1}, "r²SCAN+rVV10_in_the_middle": {"upward_polarisation_of_its_structure_at_no_field_uC_per_cm2": -33.4, "upward_displacement_field_uC_per_cm2": -33.4, "strain_across_the_film_percent": -0.2}, "r²SCAN+rVV10_cation_planes_from_the_bottom": {"height_A": [0.0, 2.06, 4.02, 6.11, 8.08, 10.17, 12.13, 14.22, 16.18, 18.28, 20.24, 22.33, 24.29, 26.39, 28.34, 30.47, 32.36], "cations'_offset_above_their_layer's_anions_A": [-0.1, -0.13, -0.14, -0.12, -0.14, -0.12, -0.14, -0.12, -0.14, -0.12, -0.14, -0.12, -0.14, -0.12, -0.15, -0.08, -0.13], "that_offset_in_the_bulk_A": [-0.14, -0.13, -0.14, -0.13, -0.14, -0.13, -0.14, -0.13, -0.14, -0.13, -0.14, -0.13, -0.14, -0.13, -0.14, -0.13, -0.14], "states_at_the_Fermi_level_per_eV_and_cation": [0.078, 0.0012, 0.0058, 3.6e-05, 0.00052, 3.1e-06, 8.3e-05, 8.2e-07, 4.6e-05, 7.6e-07, 6.6e-05, 2.3e-06, 0.00033, 4.7e-05, 0.0046, 0.0024, 0.051], "cations'_mean_Bader_charge_e": [2.29, 1.56, 2.3, 1.56, 2.3, 1.56, 2.3, 1.56, 2.3, 1.56, 2.3, 1.56, 2.3, 1.56, 2.3, 1.57, 2.24]}, "r²SCAN+rVV10_interfaces": {"bottom": {"outermost_cations_to_the_electrode's_first_plane_A": 1.87, "that_plane's_buckling_A": 0.13, "outermost_non-metals'_heights_beyond_those_cations_A": {"O": [-0.1, -0.1]}, "contacts_from_the_film_to_the_electrode": [{"pair": "Ti–O", "per_nm2": 6.4, "shortest_and_mean_A": [1.81, 1.81]}, {"pair": "O–Sr", "per_nm2": 25.4, "shortest_and_mean_A": [2.84, 2.84]}, {"pair": "Ti–Sr", "per_nm2": 25.4, "shortest_and_mean_A": [3.41, 3.41]}, {"pair": "Ba–Sr", "per_nm2": 6.4, "shortest_and_mean_A": [3.99, 3.99]}], "Bader_charge_of_the_electrode's_nearer_half_e_per_nm2": 0.56, "outermost_non-metals'_mean_Bader_charges_e": {"O": -1.32}, "search": "Of 2 structures relaxed on PET-MAD, no other was distinct and low enough to try in DFT."}, "top": {"outermost_cations_to_the_electrode's_first_plane_A": 2.52, "that_plane's_buckling_A": 0.0, "outermost_non-metals'_heights_beyond_those_cations_A": {"O": [0.13, 0.13]}, "contacts_from_the_film_to_the_electrode": [{"pair": "O–Au", "per_nm2": 12.7, "shortest_and_mean_A": [2.4, 2.4]}, {"pair": "Ti–Au", "per_nm2": 25.4, "shortest_and_mean_A": [3.21, 3.21]}], "Bader_charge_of_the_electrode's_nearer_half_e_per_nm2": 0.68, "outermost_non-metals'_mean_Bader_charges_e": {"O": -1.2}, "search": "PET-MAD relaxed 4 structures, and DFT tried 2. In J/m² over the chosen one, as the mean of both polarities, they had 0.00, 0.26 in r²SCAN+rVV10, roughly, and 0.00, 0.20 on PET-MAD."}}, "r²SCAN+rVV10_structure": {"formula": "Ti9O36Ba8Sr4Ru3Au10", "cell_A": [[3.965, 0.0, 0.0], [0.0, 3.965, 0.0], [0.0, 0.0, 59.832]], "atoms_x_y_z_A": "O 1.98 1.98 -13.53; Sr 0.00 0.00 -13.39; Ru 1.98 1.98 -11.62; O 0.00 1.98 -11.58; O 1.98 0.00 -11.58; Sr 0.00 0.00 -9.63; O 1.98 1.98 -9.62; Ru 1.98 1.98 -7.71; O 0.00 1.98 -7.69; O 1.98 0.00 -7.69; Sr 0.00 0.00 -5.79; O 1.98 1.98 -5.76; Ru 1.98 1.98 -3.82; O 0.00 1.98 -3.75; O 1.98 0.00 -3.75; Sr 0.00 0.00 -1.94; O 1.98 1.98 -1.81; Ti 1.98 1.98 0.00; O 1.98 0.00 0.10; O 0.00 1.98 0.10; Ba 0.00 0.00 2.06; O 1.98 1.98 2.18; Ti 1.98 1.98 4.02; O 1.98 0.00 4.16; O 0.00 1.98 4.16; Ba 0.00 0.00 6.11; O 1.98 1.98 6.24; Ti 1.98 1.98 8.08; O 1.98 0.00 8.21; O 0.00 1.98 8.21; Ba 0.00 0.00 10.17; O 1.98 1.98 10.29; Ti 1.98 1.98 12.13; O 1.98 0.00 12.27; O 0.00 1.98 12.27; Ba 0.00 0.00 14.22; O 1.98 1.98 14.35; Ti 1.98 1.98 16.18; O 1.98 0.00 16.32; O 0.00 1.98 16.32; Ba 0.00 0.00 18.28; O 1.98 1.98 18.40; Ti 1.98 1.98 20.24; O 1.98 0.00 20.37; O 0.00 1.98 20.37; Ba 0.00 0.00 22.33; O 1.98 1.98 22.45; Ti 1.98 1.98 24.29; O 1.98 0.00 24.43; O 0.00 1.98 24.43; Ba 0.00 0.00 26.39; O 1.98 1.98 26.50; Ti 1.98 1.98 28.34; O 1.98 0.00 28.48; O 0.00 1.98 28.48; Ba 0.00 0.00 30.47; O 1.98 1.98 30.55; Ti 1.98 1.98 32.36; O 1.98 0.00 32.49; O 0.00 1.98 32.49; Au 1.98 0.00 34.89; Au 0.00 1.98 34.89; Au 1.98 1.98 37.01; Au 0.00 0.00 37.05; Au 1.98 0.00 39.22; Au 0.00 1.98 39.22; Au 1.98 1.98 41.38; Au 0.00 0.00 41.38; Au 1.98 0.00 43.58; Au 0.00 1.98 43.58"}}, "notes_on_the_results": {"doubts": ["With the film polarised upwards, it didn't keep its starting state throughout. Its polarisation reversed.", "With the film polarised upwards, a finer k-mesh moves PBEsol's barriers by up to 0.095 eV (5.2% of its gap), and the voltage across the film from 0.094 to 0.155 V (by 65%).", "With the film polarised upwards, in r²SCAN+rVV10 a band edge at a face is within 0.3 eV of the Fermi level or past it, so carriers may spill into the film and screen it more than they would with the true gap.", "With the film polarised downwards, a finer k-mesh moves PBEsol's barriers by up to 0.100 eV (5.5% of its gap), and the voltage across the film from 0.090 to 0.156 V (by 73%).", "With the film polarised downwards, in r²SCAN+rVV10 a band edge at a face is within 0.3 eV of the Fermi level or past it, so carriers may spill into the film and screen it more than they would with the true gap."]}, "run_times": ["r²SCAN+rVV10 relaxation of the film's bulk crystal in VASP (5 atoms): 494 s on 32 vCPUs (AMD EPYC).", "r²SCAN+rVV10, PBEsol, LDA, RPBE, TASK band edges of the film's bulk crystal in VASP (5 atoms): 51 s on 32 vCPUs (AMD EPYC).", "HSE06 band edges of the film's bulk crystal in VASP (5 atoms): 881 s on 32 vCPUs (AMD EPYC).", "r²SCAN+rVV10 Berry phases and PBEsol optical permittivity of the film's bulk crystal in VASP (5 atoms): 1,003 s on 32 vCPUs (AMD EPYC).", "r²SCAN+rVV10 relaxation of an electrode's bulk crystal in VASP, 2 runs (4 to 5 atoms): 206 to 482 s each on 16 vCPUs (AMD EPYC).", "search for an interface's structure with the learned potential PET-MAD, 4 runs (28 to 35 atoms): 23 to 37 s each on 8 vCPUs (AMD EPYC).", "first relaxation of a capacitor with the learned potential PET-MAD, 4 runs (33 to 70 atoms): 10 to 17 s each on 8 vCPUs (AMD EPYC).", "r²SCAN+rVV10 relaxation of a capacitor in VASP, with steps from PET-MAD, 8 runs (33 to 70 atoms): 986 to 4,032 s each on 32 vCPUs (AMD EPYC, Intel Xeon).", "search for the contact between two electrodes with the learned potential PET-MAD (27 atoms): 111 s on 32 vCPUs (AMD EPYC).", "r²SCAN+rVV10 single point of a capacitor in VASP, with Bader charges by critic2, 2 runs (70 atoms): 609 to 774 s each on 32 vCPUs (Intel Xeon).", "PBEsol, LDA, RPBE single points of a capacitor in VASP, 2 runs (70 atoms): 585 to 820 s each on 32 vCPUs (AMD EPYC, Intel Xeon).", "PBEsol single point of a capacitor in VASP, 2 runs (70 atoms): 474 to 648 s each on 32 vCPUs (AMD EPYC, Intel Xeon).", "r²SCAN+rVV10 single point of a capacitor with spin in VASP, 2 runs (70 atoms): 2,323 to 2,666 s each on 32 vCPUs (AMD EPYC, Intel Xeon).", "TASK single point of a capacitor in VASP, 2 runs (70 atoms): 793 to 842 s each on 32 vCPUs (AMD EPYC).", "r²SCAN+rVV10 band edges and Berry phase of a crystal that repeats the film's middle in VASP, 2 runs (5 atoms): 75 to 84 s each on 32 vCPUs (Intel Xeon)."]}